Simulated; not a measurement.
{"formula": "Sn(BF4)F", "space_group": "Cc", "property": "electronic permittivity and Born charges", "method": {"name": "HSE06 perturbation theory, with the ions held, on the structure from r²SCAN+rVV10", "program": "dft", "known_error": "In our tests of HSE06 on 19 crystals without moments, the electronic permittivity was typically 2% from the measured one, and at worst 35% too low."}, "notes": ["The indices and the reflectance, at normal incidence, hold well below the gap and above the vibrations, and the polarisability is by Clausius and Mossotti's relation. A single permittivity is a mean over directions, and the single index and the reflectance follow from the mean electronic permittivity. The principal indices are listed lowest first, and the birefringence is their spread.", "Tensors have x along a and y in the plane of a and b, and a Born tensor is that of the atom at its site's listed position, with a row for each direction of the field. An element's sites are numbered in the structure's order.", "The structure's stability wasn't tested in HSE06.", "The values leave out spin–orbit coupling.", "The remaining notes are on the crystal's structure and ground state.", "The gap of a halide in r²SCAN+rVV10 is typically 25 to 35% too narrow, by our tests."], "caution": "The crystal's structure or ground state is in some doubt; see the notes after the results.", "values": {"electronic_permittivity": 2.36, "refractive_index": 1.54, "principal_refractive_indices": [1.519, 1.529, 1.564], "birefringence": 0.044, "reflectance_below_the_gap": 0.045, "electronic_polarisability_Å3_per_formula_unit": 7.3, "electronic_permittivity_tensor": [[2.39, 0, -0.07], [0, 2.34, 0], [-0.07, 0, 2.37]], "born_charges_e": [{"site": "Sn", "mean": 2.96, "tensor": [[3.16, 0.18, -0.3], [0.17, 2.95, -0.22], [-0.34, 0.07, 2.76]]}, {"site": "B", "mean": 2.51, "tensor": [[2.91, 0.25, -0.06], [0.18, 2.33, 0.06], [-0.03, 0.24, 2.27]]}, {"site": "F1", "mean": -1.32, "tensor": [[-0.63, -0.37, 0.25], [-0.32, -1.66, 0.98], [0.32, 1.34, -1.65]]}, {"site": "F2", "mean": -0.97, "tensor": [[-1.23, -0.08, -0.27], [0.01, -0.71, -0.22], [-0.14, -0.21, -0.96]]}, {"site": "F3", "mean": -1.1, "tensor": [[-1.73, -0.24, 0.23], [-0.35, -0.64, 0.23], [0.01, 0.14, -0.93]]}, {"site": "F4", "mean": -1.12, "tensor": [[-1.22, 0.86, -0.23], [0.64, -1.4, 0.26], [-0.19, 0.28, -0.73]]}, {"site": "F5", "mean": -0.96, "tensor": [[-1.25, 0.32, 0.37], [0.24, -0.87, -0.08], [0.37, -0.18, -0.76]]}]}, "structure": {"cell": {"a": 11.044, "b": 6.628, "c": 5.572, "beta": 106.32}, "sites": [["Sn", "4a", 0, 0.217, 0], ["B", "4a", 0.2606, 0.309, -0.1227], ["F", "4a", 0.0541, 0.0404, 0.3234], ["F", "4a", 0.1512, 0.6354, 0.197], ["F", "4a", 0.2256, 0.2219, 0.0826], ["F", "4a", 0.3329, 0.5163, 0.4746], ["F", "4a", 0.3344, 0.1762, -0.2096]], "relaxed_in": "r²SCAN+rVV10", "starting_structure": "a calculated one from the Alexandria database"}, "ground_state": {"method": "r²SCAN+rVV10", "program": "dft", "energy_above_hull_meV_per_atom": 0, "magnetic_order": "none"}, "notes_on_the_results": {"notes": ["The remaining notes are on the crystal's structure and ground state.", "The crystal's relaxation moved far from the starting structure.", "The crystal's strongest bonds, judged by their lengths, formed chains before its relaxation, and now form a three-dimensional network."]}, "run_times": {"this_property": ["HSE06 single point (14 atoms, 18 k-points): 14 s on 16 vCPUs (Intel Xeon).", "HSE06 DFPT permittivity and Born charges with their ground state (14 atoms, 18 k-points, further k-points of its own for the field's response): 80 s on 16 vCPUs (Intel Xeon).", "Together these used 25 vCPU-minutes."]}}